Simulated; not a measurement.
{"material": "amorphous SiO₂/largely crystalline HfO₂ with an oxide layer of 75% La and 25% Tc", "family": "dipole layers between amorphous silica and largely crystalline hafnia", "design": {"dopant": "La", "codopant": "Tc", "share": 25}, "added_cations_1e14_per_cm2": {"La": 5.44, "Tc": 1.81}, "method": "Learned potentials made this structure. NEP89 quenched the two films, and PET-MAD relaxed them, and then, with every mass set to 25 u, melted the middle of the stack at 5000 K, held it at 3200 K for 4.5 ps, cooled it to 1400 K in 9 ps and then to 100 K, and relaxed it. r²SCAN at 500 eV (PAW, Γ point, dipole correction) then relaxed it for up to 12 steps, towards 0.12 eV/Å. Atoms tagged 0 stayed where the potentials put them, and those tagged 2 moved as one body. The undoped stacks' and crystalline oxides' values were calculated beforehand in the DFT code, with the same PAW files. A threshold shift is the vacuum step of a blank, which is the same stack with a layer of HfO₂, less this stack's. In trials with Tc alone, no chain of bonds joined the silica to the hafnia in 8 of 11 cells. The shift of such a cell is that of two separate faces with the oxide between them, and not of a bonded gate stack.", "check_against_measurements": "This method missed its check: for six elements, differences between mean shifts were 0.32 V off, where 0.25 was allowed and predicting no change gives 0.44. That supports a large change's direction, and not its size. The other quantities are unchecked. No measured shift was compared for Tc.", "limits": "There is no silicon channel, gate metal or fixed charge, and the layer was put at the interface by hand. The potentials have no explicit long-range electrostatics. PET-MAD's energies favour large dipoles more than r²SCAN's do, so it probably exaggerates differences between layers. The slab's free faces can set its gap. The melt's height is fixed by an assumed volume for each oxide, which the added thickness mostly repeats.", "note": "This is one small glass. Its step scatters from glass to glass by 0.6 to 1.2 V, depending on the layer, so only the mean of many is a prediction. A state's shares are as the DFT code divides it among the atoms, and another division would give other shares.", "zero_of_the_shifts": "The blank only adds HfO₂ to HfO₂, which should shift nothing, yet its vacuum step lies 0.26 ± 0.05 V from that of the stack with no layer, for an unknown cause. So the zero of these shifts is unsure by about that much, and those from the blank were mostly more negative than the measured ones.", "threshold_shift_of_all_cells_V": {"mean": -0.511, "standard_error": 0.071, "cells": 113, "mean_from_the_stack_with_no_layer": -0.247}, "r2SCAN": {"vacuum_step_hafnia_less_silica_eV": -0.491, "slab_gap_eV": 0.797, "highest_filled_state_shares": {"O": 0.93, "Si": 0.0, "Hf": 0.07, "La": 0.0, "Tc": 0.0}, "lowest_empty_state_shares": {"O": 0.48, "Si": 0.0, "Hf": 0.0, "La": 0.02, "Tc": 0.5}, "threshold_shift_V": -1.184, "largest_force_left_eV_per_angstrom": 0.636, "dopants": {"La": {"effective_coordination_number": 5.59, "oxygen_bond_angstrom": 2.442, "share_of_its_oxygens_on_Si": 0.24, "share_of_its_oxygens_on_Hf": 0.55}, "Tc": {"effective_coordination_number": 3.95, "oxygen_bond_angstrom": 1.724, "share_of_its_oxygens_on_Si": 0.12, "share_of_its_oxygens_on_Hf": 0.0}}, "Si_O_Si_bridges": 44, "oxygens_on_one_Si": 8, "O_O_bonds": 0}, "structure_from_the_learned_potentials": {"cell_angstrom": [10.5, 10.5, 30.0], "elements": "O O O Si O O O Si Si Si O O O O Si O O O O O O O O O O Si Si O O O Si Si O Si O O Si O O O Si Si Si O Si O O Si O O O O O O O O Si O Si O O Si Si O Si O Si Si O Si O O O Hf O O Hf O O Hf O O O Hf O O Hf Hf Hf O O Hf Hf O O O Hf Hf O O O O O O O Hf O Hf Hf Hf O O O O O O O Hf O O Hf O O Hf O Hf O O O Hf Hf O Hf O O O O O O O O Hf Hf O O O O O La O O O O La O Tc La O O La O O La La O Tc O O", "tags": "100111011010110110000010100110101110001000001010011100100010110000110111221221111112122221112211212222122111121212221111221121111111212112222121111111111111111111111111", "positions_angstrom": [[8.528, 10.332, 11.99], [8.244, 7.063, 5.043], [1.873, 1.411, 6.862], [6.48, 3.261, 11.307], [5.57, 4.123, 12.412], [2.36, 6.23, 10.01], [1.326, 9.439, 7.132], [8.187, 5.574, 11.077], [10.148, 2.734, 9.474], [7.905, 9.722, 8.339], [6.764, 9.153, 15.0], [9.821, 8.393, 6.322], [9.682, 6.006, 11.384], [3.47, 3.621, 10.53], [4.308, 3.884, 6.252], [2.691, 1.117, 11.356], [6.03, 9.893, 12.426], [9.495, 9.501, 8.668], [7.973, 9.884, 5.128], [5.726, 4.216, 5.528], [7.394, 2.097, 5.396], [3.8, 10.243, 7.357], [7.759, 9.069, 17.311], [7.485, 3.846, 7.445], [7.672, 5.832, 9.499], [7.238, 3.66, 5.832], [0.405, 1.994, 6.612], [1.104, 2.954, 10.111], [10.454, 5.559, 13.916], [1.698, 5.361, 7.598], [3.566, 7.945, 13.08], [2.68, 9.256, 7.979], [5.866, 3.406, 9.813], [2.204, 10.086, 11.055], [0.598, 10.087, 11.366], [7.784, 0.582, 7.458], [1.443, 4.853, 6.068], [3.001, 4.612, 5.557], [5.598, 0.798, 14.894], [8.394, 4.509, 5.054], [8.338, 4.94, 8.303], [3.43, 1.327, 7.252], [1.965, 6.646, 8.538], [0.536, 7.417, 8.595], [7.046, 0.088, 11.345], [4.382, 4.26, 7.856], [9.43, 4.139, 9.235], [0.031, 8.687, 7.724], [7.431, 8.528, 7.3], [2.424, 9.724, 9.512], [4.544, 6.78, 12.424], [5.83, 5.712, 14.49], [0.649, 3.451, 5.975], [0.347, 5.81, 5.265], [7.105, 9.988, 9.792], [4.195, 2.248, 6.165], [9.213, 5.822, 5.58], [9.158, 5.789, 7.207], [5.691, 9.899, 14.039], [9.852, 1.128, 5.732], [2.923, 8.937, 11.945], [2.298, 2.701, 11.199], [8.248, 0.815, 5.904], [3.086, 7.684, 7.919], [8.273, 8.459, 5.885], [10.147, 2.132, 8.007], [5.756, 5.74, 12.865], [4.374, 3.342, 9.202], [3.798, 1.894, 8.724], [9.881, 0.612, 11.625], [10.34, 1.554, 12.902], [7.927, 3.965, 11.389], [9.199, 0.945, 22.681], [5.276, 9.782, 23.382], [7.882, 5.252, 19.74], [4.002, 2.639, 24.579], [5.475, 6.102, 23.069], [5.562, 2.209, 20.88], [9.583, 7.822, 22.232], [3.274, 4.84, 20.626], [10.11, 5.798, 20.883], [3.14, 8.354, 19.126], [8.046, 2.288, 19.755], [2.895, 7.665, 24.326], [2.153, 5.692, 19.015], [1.107, 4.315, 22.886], [5.369, 2.569, 23.039], [7.829, 0.902, 24.217], [0.438, 6.311, 22.869], [6.774, 4.5, 17.361], [0.312, 2.382, 21.006], [7.214, 0.552, 20.719], [2.655, 4.318, 24.188], [3.456, 9.62, 24.774], [8.966, 3.707, 22.383], [7.301, 6.851, 22.023], [0.037, 2.513, 23.146], [1.704, 0.99, 20.442], [6.074, 8.05, 23.871], [6.924, 5.89, 24.566], [3.861, 4.222, 22.543], [6.389, 4.288, 22.662], [4.528, 4.152, 18.953], [8.789, 9.423, 24.179], [1.201, 8.26, 23.416], [1.51, 7.441, 19.87], [2.766, 2.833, 20.025], [6.56, 0.094, 16.765], [9.388, 3.97, 20.411], [8.05, 7.524, 23.74], [3.331, 1.815, 17.267], [9.198, 2.572, 24.699], [10.162, 7.824, 19.104], [1.524, 2.648, 24.751], [1.625, 6.074, 24.63], [1.179, 0.656, 23.211], [3.29, 4.646, 16.249], [8.538, 7.332, 20.443], [0.916, 5.855, 16.618], [4.925, 5.943, 20.752], [10.286, 9.752, 22.618], [3.929, 7.692, 22.668], [5.676, 9.536, 21.242], [4.669, 2.095, 19.162], [6.213, 10.459, 24.957], [6.0, 5.6, 19.004], [8.52, 9.566, 20.724], [9.519, 7.617, 15.619], [6.709, 7.598, 19.399], [5.146, 8.91, 19.453], [8.024, 2.919, 17.851], [1.015, 9.644, 20.927], [7.961, 4.216, 24.064], [1.706, 9.012, 16.842], [6.492, 0.841, 22.652], [2.071, 6.38, 21.462], [6.632, 1.66, 11.51], [6.723, 2.655, 24.547], [9.354, 5.948, 24.076], [3.879, 0.843, 22.703], [4.08, 5.93, 24.588], [2.882, 10.368, 17.692], [2.754, 1.038, 24.35], [0.307, 0.597, 15.376], [2.44, 7.129, 13.892], [1.861, 3.397, 12.581], [6.247, 0.144, 19.004], [5.16, 6.746, 17.504], [1.758, 3.626, 17.735], [9.866, 3.656, 18.388], [8.36, 1.206, 16.893], [7.093, 6.284, 12.1], [9.461, 1.614, 10.431], [5.004, 3.446, 15.751], [3.572, 0.351, 19.6], [10.095, 5.981, 15.506], [3.136, 7.044, 16.381], [4.736, 9.594, 17.31], [8.745, 5.03, 15.962], [7.012, 7.109, 16.12], [2.576, 1.392, 14.287], [0.709, 3.225, 15.293], [9.932, 9.698, 17.508], [1.381, 5.705, 11.887], [1.111, 0.746, 18.583], [0.946, 1.807, 14.347], [5.991, 2.09, 17.49], [4.356, 8.915, 14.144]]}, "structure_after_r2SCAN": {"cell_angstrom": [10.5, 10.5, 30.0], "elements": "O O O Si O O O Si Si Si O O O O Si O O O O O O O O O O Si Si O O O Si Si O Si O O Si O O O Si Si Si O Si O O Si O O O O O O O O Si O Si O O Si Si O Si O Si Si O Si O O O Hf O O Hf O O Hf O O O Hf O O Hf Hf Hf O O Hf Hf O O O Hf Hf O O O O O O O Hf O Hf Hf Hf O O O O O O O Hf O O Hf O O Hf O Hf O O O Hf Hf O Hf O O O O O O O O Hf Hf O O O O O La O O O O La O Tc La O O La O O La La O Tc O O", "tags": "100111011010110110000010100110101110001000001010011100100010110000110111221221111112122221112211212222122111121212221111221121111111212112222121111111111111111111111111", "positions_angstrom": [[8.49, 10.321, 11.983], [8.244, 7.063, 5.043], [1.873, 1.411, 6.862], [6.475, 3.211, 11.289], [5.545, 4.039, 12.395], [2.356, 6.206, 9.999], [1.326, 9.439, 7.132], [8.105, 5.578, 11.06], [10.105, 2.719, 9.471], [7.905, 9.722, 8.339], [6.845, 8.78, 14.65], [9.821, 8.393, 6.322], [9.568, 6.099, 11.368], [3.447, 3.582, 10.521], [4.308, 3.884, 6.252], [2.636, 1.048, 11.349], [5.969, 9.732, 12.22], [9.495, 9.501, 8.668], [7.973, 9.884, 5.128], [5.726, 4.216, 5.528], [7.394, 2.097, 5.396], [3.8, 10.243, 7.357], [8.141, 8.637, 16.838], [7.485, 3.846, 7.445], [7.62, 5.811, 9.474], [7.238, 3.66, 5.832], [0.405, 1.994, 6.612], [1.076, 2.936, 10.097], [10.411, 4.95, 13.738], [1.698, 5.361, 7.598], [3.473, 7.784, 12.892], [2.68, 9.256, 7.979], [5.859, 3.38, 9.8], [2.117, 10.03, 11.013], [0.516, 10.038, 11.268], [7.784, 0.582, 7.458], [1.443, 4.853, 6.068], [3.001, 4.612, 5.557], [5.738, 0.477, 14.689], [8.394, 4.509, 5.054], [8.338, 4.94, 8.303], [3.43, 1.327, 7.252], [1.965, 6.646, 8.538], [0.536, 7.417, 8.595], [7.026, 0.042, 11.296], [4.382, 4.26, 7.856], [9.437, 4.152, 9.238], [0.031, 8.687, 7.724], [7.431, 8.528, 7.3], [2.398, 9.744, 9.479], [4.441, 6.664, 12.16], [5.577, 5.774, 14.377], [0.649, 3.451, 5.975], [0.347, 5.81, 5.265], [7.093, 9.975, 9.747], [4.195, 2.248, 6.165], [9.213, 5.822, 5.58], [9.158, 5.789, 7.207], [5.713, 9.589, 13.832], [9.852, 1.128, 5.732], [2.815, 8.862, 11.86], [2.288, 2.626, 11.133], [8.248, 0.815, 5.904], [3.086, 7.684, 7.919], [8.273, 8.459, 5.885], [10.147, 2.132, 8.007], [5.62, 5.686, 12.763], [4.371, 3.341, 9.197], [3.798, 1.894, 8.724], [9.844, 0.599, 11.604], [10.417, 1.529, 12.811], [7.904, 3.953, 11.367], [9.465, 0.319, 22.228], [5.541, 9.156, 22.929], [8.036, 4.197, 19.176], [4.268, 2.013, 24.126], [5.74, 5.477, 22.616], [5.918, 1.628, 20.441], [9.878, 7.202, 21.821], [3.523, 4.345, 20.223], [10.24, 5.157, 20.43], [3.463, 7.902, 18.652], [8.434, 1.549, 19.329], [3.161, 7.039, 23.872], [2.494, 5.253, 18.563], [1.373, 3.689, 22.433], [5.634, 1.943, 22.586], [8.095, 0.277, 23.764], [0.703, 5.686, 22.416], [6.878, 4.003, 16.787], [0.607, 1.742, 20.586], [7.55, -0.079, 20.296], [2.921, 3.692, 23.735], [3.722, 8.994, 24.321], [9.227, 3.054, 21.947], [7.604, 6.216, 21.535], [0.302, 1.888, 22.693], [2.064, 0.388, 20.103], [6.34, 7.425, 23.418], [7.189, 5.264, 24.113], [4.127, 3.596, 22.09], [6.655, 3.662, 22.209], [4.719, 3.636, 18.513], [9.055, 8.798, 23.726], [1.466, 7.634, 22.963], [1.846, 7.047, 19.457], [3.017, 2.321, 19.695], [6.896, -0.323, 16.423], [9.675, 3.256, 19.996], [8.316, 6.898, 23.287], [3.623, 1.324, 16.917], [9.464, 1.946, 24.246], [10.515, 7.302, 18.649], [1.79, 2.022, 24.298], [1.891, 5.448, 24.177], [1.445, 0.03, 22.758], [3.438, 4.159, 15.866], [8.907, 6.798, 20.033], [1.182, 5.527, 16.263], [5.212, 5.385, 20.335], [10.552, 9.127, 22.164], [4.194, 7.066, 22.214], [6.021, 8.862, 20.757], [4.891, 1.607, 18.816], [6.478, 9.834, 24.504], [6.275, 4.972, 18.608], [8.898, 8.933, 20.351], [9.856, 7.383, 15.098], [7.209, 6.904, 18.884], [5.558, 8.229, 18.922], [8.229, 2.497, 17.508], [1.378, 8.996, 20.497], [8.227, 3.59, 23.611], [1.985, 8.551, 16.438], [6.758, 0.215, 22.199], [2.272, 5.825, 20.989], [6.606, 1.613, 11.498], [6.988, 2.029, 24.094], [9.619, 5.322, 23.623], [4.144, 0.217, 22.25], [4.346, 5.305, 24.135], [3.214, 9.846, 17.311], [3.02, 0.413, 23.897], [0.919, 0.346, 14.878], [2.345, 6.899, 13.62], [1.829, 3.241, 12.552], [6.683, -0.571, 18.57], [5.389, 6.388, 17.344], [2.018, 3.155, 17.439], [10.177, 3.046, 17.953], [8.622, 0.844, 16.433], [6.991, 6.237, 12.074], [9.397, 1.602, 10.404], [5.144, 2.858, 15.459], [3.884, -0.154, 19.226], [10.322, 5.734, 15.255], [3.452, 6.492, 16.074], [5.07, 9.101, 16.911], [9.01, 4.99, 16.063], [7.198, 6.764, 15.878], [3.019, 1.698, 14.154], [0.812, 2.992, 15.153], [10.302, 9.297, 17.066], [1.235, 5.61, 11.783], [1.445, 0.172, 18.232], [1.326, 1.796, 14.061], [6.279, 1.57, 17.272], [4.328, 8.691, 13.952]]}, "run_times": ["melt and quench of 2 cells with the learned potential PET-MAD, 64 runs (168 atoms): 2,134 to 11,784 s each on 4 vCPUs (AMD EPYC, Intel Xeon).", "r²SCAN relaxation, 128 runs (168 atoms): 155 to 1,141 s each on 16 vCPUs (AMD EPYC, Intel Xeon).", "HSE06 single point, 4 runs (168 atoms): 984 to 2,833 s each on 16 vCPUs (AMD EPYC, Intel Xeon)."]}